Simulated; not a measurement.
{"step": "CH3O* → CH3* + O*", "face": "Mo(321)", "about": "Part of a network of reactions for the thermal atomic layer deposition of Mo on itself. The slab was cut from the crystal at rev-vdW-DF2's lattice (a = 3.149 Å), and is 8.2 Å thick, with its lowest 45% of atoms held. It has narrow (110) terraces, between close-packed steps. In rev-vdW-DF2's tests of this slab with Cl, CO and an adatom, a finer k-mesh than the energies' moved an energy of adsorption by up to 0.02 eV (0.9%), a wider cell (where the site was the same) by 0.010 eV (0.5%), and more held layers by 0.007 eV (0.4%), where the percentages are of those energies' mean size.", "method": "Plane-wave PAW DFT in our DFT code. rev-vdW-DF2 made the structures and vibrations, from starts that learned potentials proposed, and r²SCAN+rVV10, optB88-vdW and RPBE are single points on those structures. optB88-vdW is close kin to rev-vdW-DF2, so their agreement shows little, and RPBE has no dispersion, so it binds large fragments too weakly. A star marks what is adsorbed. Each fragment is alone in its cell on a clean face, where a film that grows is crowded and rough. Energies are electronic, with no zero-point energy unless they say so. The slab is Mo66, with its lowest 30 atoms held, in a cell of 1.11 nm² by 25 Å, with a dipole correction. Its k-mesh is 2×2 shifted for structures and 3×3 for energies, which are extrapolated from a Gaussian smearing of 0.2 eV. Each energy had a search for lower electronic states. rev-vdW-DF2's also tested for a magnet, and the other methods have spin only where it found one. Wavenumbers are with the slab held still, so by the reduced mass the stretch of a bond to one of its atoms is too low, by up to about half where that atom is much the lighter. Reactants and products are each at their lowest found, and apart, from runs that aren't among those timed here. Atoms count as bonded within 1.22 times the sum of their covalent radii plus 0.1 Å, and hollows of different stacking aren't told apart.", "search": "The learned potential PET-MAD began 18 scans and 40 guesses with the bonds half made, and refined the lowest, which it also tried at 24 other places. Another learned potential climbed from 32 copies of the lowest tops. DFT tried 4 of the lowest paths, and a lower one may exist. Moves between sites and conformers are taken to be faster than the step. One calculator jumped between all these structures, which is the likely cause of any warning on its trajectory's energy.", "known_errors": ["Against 15 barriers of small molecules on Ru, Rh, Ir and NiAl, derived from measurements (three are those of functionals that match molecular beams, one of them RPBE), the mean absolute error was 0.41 eV (46% of the mean size) in rev-vdW-DF2, 0.50 (55%) in r²SCAN+rVV10, 0.35 (39%) in optB88-vdW and 0.16 (18%) in RPBE. On average rev-vdW-DF2 put the 7 from the gas 0.56 eV (77%) too low, the 5 splittings on the surface 0.29 eV (31%) too low and the 3 recombinations 0.28 eV (22%) too high. In rev-vdW-DF2, 29 differences between them of over 0.2 eV (0.87 on average) were 58% off, and 86% had the right sign. So rev-vdW-DF2 missed our pass mark (0.2 eV and 25%, with differences under 50% off and 85% right in sign). RPBE met it. Trends between faces are barely tested. No measured case had a halogen, a precursor or a large ligand, or was on Mo or a silicide.", "A random 162 steps were searched again on PET-MAD alone, about three times as hard and from another seed. In rev-vdW-DF2 its top was over 0.1 eV lower (about 14% of a typical barrier) in 24, and that much higher in 11. Only 10 of the lower ones were converged saddles that lead to the products, and those were at most 0.5 eV lower.", "As a test of the program alone, VASP made r²SCAN+rVV10 single points on the same structures for 1099 steps of smaller fragments without spin. Its barriers differed from our DFT code's by a mean 0.004 eV (0.6% of their mean size), and by at most 0.03."], "outcome": "The top is a saddle that was converged on DFT's forces, with a negative curvature along its mode. DFT relaxations from its two sides gave the structures before and after it. Those could stop at 0.05 eV/Å, so either may be a shelf and no true minimum.", "top_above_the_reactants_eV": {"rev-vdW-DF2": 1.31, "r²SCAN+rVV10": 1.45, "optB88-vdW": 1.31, "RPBE": 1.37, "range": "0.14 eV, 10% of their mean size (0.14 eV without RPBE)"}, "reaction_energy_eV": {"rev-vdW-DF2": -1.35, "r²SCAN+rVV10": -1.53, "optB88-vdW": -1.31, "RPBE": -1.22, "range": "0.31 eV, 23% of their mean size (0.22 eV without RPBE)", "signs": "agree"}, "rates": {"about": "By transition-state theory, at kT/h over the highest in free energy of the top and the two sides, with no tunnelling, diffusion or count of equivalent paths. Where two fragments meet, a constant is per site, and is to be multiplied by both coverages. The adsorbate's atoms vibrate harmonically on a rigid slab, with imaginary modes and those under 50 cm⁻¹ raised to that, which understates the entropy of what is loosely bound.", "°C": [200, 300, 400], "forward": {"rev-vdW-DF2_zero_point_change_to_the_top_eV": -0.13, "rev-vdW-DF2_prefactor_over_the_top_at_300_°C_per_s": "7.3e+12", "log10_rate_constant_per_s": {"rev-vdW-DF2": [0.2, 2.5, 4.1], "r²SCAN+rVV10": [-1.3, 1.2, 3.0], "optB88-vdW": [0.2, 2.4, 4.1], "RPBE": [-0.5, 1.9, 3.6], "range": [1.5, 1.3, 1.1], "range_without_RPBE": [1.5, 1.3, 1.1]}}, "backward": {"rev-vdW-DF2_zero_point_change_to_the_top_eV": 0.0, "rev-vdW-DF2_prefactor_over_the_top_at_300_°C_per_s": "2.2e+13", "log10_rate_constant_per_s": {"rev-vdW-DF2": [-15.1, -10.1, -6.6], "r²SCAN+rVV10": [-18.5, -12.9, -9.0], "optB88-vdW": [-14.7, -9.7, -6.3], "RPBE": [-14.4, -9.5, -6.1], "range": [4.1, 3.4, 2.9], "range_without_RPBE": [3.8, 3.2, 2.7]}}}, "in_rev-vdW-DF2": {"apart": {"CH3O*": "O to 2 Mo", "CH3*": "C to 2 Mo", "O*": "O to 3 Mo"}, "along_the_path": {"before": {"eV_against_the_top_on_the_structures_mesh": -1.28, "parting_C1–O5_Å": 1.44, "bonded": "O to 2 Mo"}, "top": {"eV_against_the_top_on_the_structures_mesh": 0.0, "parting_C1–O5_Å": 1.98, "bonded": "C to 1 Mo; O to 2 Mo"}, "after": {"eV_against_the_top_on_the_structures_mesh": -2.52, "parting_C1–O5_Å": 3.11, "bonded": "C to 2 Mo; O to 2 Mo"}}, "at_the_top": {"bonds_to_the_slab_Å": {"C1–Mo(s)": [2.56], "O5–Mo(s)": [1.96, 2.01]}, "own_bonds_Å": {"C1–H2": 1.09, "C1–H3": 1.09, "C1–H4": 1.11}, "bader_charge_e": -0.82, "bader_charges_e": {"C1": -0.07, "H2": 0.06, "H3": 0.06, "H4": 0.05, "O5": -0.93}, "work_function_eV": {"clean": 4.45, "with_it": 4.34}, "d_band_centre_of_the_bonded_atoms_when_clean_eV": -0.15, "largest_move_of_a_slab_atom_Å": 0.16, "wavenumbers_cm-1": "578i 85 122 143 198 309 496 633 731 1031 1329 1367 2867 3085 3172", "structure_Å": "C1 0.00 0.00 2.19; H2 1.08 -0.15 2.23; H3 -0.55 -0.16 3.12; H4 -0.29 0.89 1.61; O5 -0.31 -1.83 1.51; Mo(s) -1.28 -0.83 0.14; Mo(s) 0.72 -2.80 0.08"}}, "run_times": ["a search for a fragment's poses with the learned potential PET-MAD (71 atoms): 129 s on 16 vCPUs (Intel Xeon).", "a search for a step's saddles with the learned potential PET-MAD (71 atoms): 1,332 s on 16 vCPUs (Intel Xeon).", "rev-vdW-DF2 search for a saddle and its ends in our DFT code, with the learned potential PET-MAD choosing the steps, 2 runs (71 atoms): 845 to 856 s each on 16 vCPUs (AMD EPYC, Intel Xeon).", "rev-vdW-DF2 relaxation of a slab in our DFT code (66 atoms): 29 s on 16 vCPUs (AMD EPYC).", "rev-vdW-DF2 single point on a slab in our DFT code, with a search for lower electronic states, 3 runs (66 to 71 atoms): 16 to 502 s each on 16 vCPUs (AMD EPYC, Intel Xeon).", "r²SCAN+rVV10 single point on a slab in our DFT code, with a search for lower electronic states, 2 runs (66 to 71 atoms): 117 to 405 s each on 16 vCPUs (AMD EPYC, Intel Xeon).", "optB88-vdW single point on a slab in our DFT code, with a search for lower electronic states, 2 runs (66 to 71 atoms): 36 to 55 s each on 16 vCPUs (AMD EPYC).", "RPBE single point on a slab in our DFT code, with a search for lower electronic states, 2 runs (66 to 71 atoms): 34 to 67 s each on 16 vCPUs (AMD EPYC, Intel Xeon).", "searches for saddles and their ends with a learned potential, and not DFT (71 atoms): 14 s on one shared H100.", "rev-vdW-DF2 force constants of an adsorbate by finite differences in our DFT code (71 atoms): 463 s on 16 vCPUs (AMD EPYC)."]}